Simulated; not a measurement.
{"formula": "KPO3", "space_group": "P2_1/c", "property": "point defect", "of": {"defect": "interstitial K"}, "method": {"name": "HSE06 supercell at one k-point, with the atoms held where r²SCAN left them after a search in PBEsol, and corrected for its size", "program": "VASP 6.6.1, with our DFT code for the band gap and the permittivities, and pydefect 0.10.1 for the correction"}, "notes": ["Charges from +1 to −1 were calculated, in a supercell of 120 atoms whose images lie 11.9 Å apart. There, at one mean-value k-point, away from Γ, VASP relaxed six defect structures with PBEsol, and then, with r²SCAN, the best at each charge that the defect held. A relaxation stops, often at its first step in the second functional, once it is predicted to gain under 4 meV more in the first or 8 meV in the second, and that gain is counted. One that runs out of steps may have up to 50 meV left. The size correction (after Kumagai and Oba) uses a static permittivity of 4.8 to 5.5 by axis.", "Only its likeliest places were calculated, so a lower one may have been missed. Only the nearest neighbours are listed, so longer bonds may be left out.", "The remaining notes are on the crystal's structure and ground state.", "The gap in r²SCAN is typically 20 to 30% too narrow, by our tests."], "caution": "Some of these results are doubtful; see the notes after them.", "values": {"host_band_gap_eV": 7.04, "stable_charges": [1, 0], "further_charges_may_be_stable": true, "transition_levels": [{"charges": "+1/0", "above_valence_band_eV": 6.17, "below_conduction_band_eV": 0.87}]}, "structure": {"cell": {"a": 7.371, "b": 11.976, "c": 11.913, "beta": 114.96}, "sites": [["K", "4e", 0.0746, 0.1425, 0.4198], ["K", "4e", 0.2282, 0.082, 0.8784], ["K", "4e", 0.3056, 0.744, 0.9002], ["P", "4e", 0.2495, 0.171, 0.1769], ["P", "4e", 0.2825, 0.5715, 0.6541], ["P", "4e", 0.3914, 0.5549, 0.1638], ["O", "4e", 0.1037, 0.2379, 0.2045], ["O", "4e", 0.1526, 0.6617, 0.6644], ["O", "4e", 0.1614, 0.045, 0.1437], ["O", "4e", 0.2727, 0.5484, 0.0278], ["O", "4e", 0.2846, 0.5737, 0.2439], ["O", "4e", 0.3175, 0.2096, 0.0824], ["O", "4e", 0.36, 0.5768, 0.5576], ["O", "4e", 0.439, 0.1505, 0.3094], ["O", "4e", 0.4678, 0.5553, 0.79]], "relaxed_in": "r²SCAN", "starting_structure": "a measured one from the Crystallography Open Database"}, "ground_state": {"method": "r²SCAN", "program": "our DFT code", "energy_above_hull_meV_per_atom": 0, "magnetic_order": "none"}, "notes_on_the_results": {"notes": ["VASP then ran HSE06 on two of the defect's structures and on the perfect cell, with the atoms held. Those are the states that were stable in r²SCAN or might become so, and the hybrid hasn't tested any other charge. The valence-band top is the perfect cell's highest level, moved by r²SCAN's step from its k-point to the true top, and the gap of 7.0 eV is HSE06's by our DFT code.", "As the Fermi level rises through the gap, the defect's charge goes from +1 to 0. (+1/0) lies 6.17 eV above the valence-band top and 0.87 eV below the conduction-band bottom. No negative state was found to be stable in the gap (but no starting structure put a second electron into the first one's distortion).", "Counting from the valence-band top, the study from r²SCAN's energies, in the same gap, has (+1/0) at 4.71 eV. That study's energy at a charge of 0 isn't plain r²SCAN's, whose self-interaction tends to spread a carrier. The trapped electron's energy is taken from its orbital, as calculated in the same structure without that carrier. Not all of that study's levels are settled.", "At a charge of +1, it has 5 O at 2.46 to 2.77 Å and 1 K at 2.96 Å. At a charge of 0, with one unpaired electron and 76% of the atoms' spin on one P and two O, it has 6 O at 2.48 to 2.86 Å and 1 K at 3.02 Å, and one O atom has moved 0.8 Å off its site.", "With self-interaction taken out, the study in r²SCAN traps an electron 2.33 eV from the conduction-band bottom, at a charge of 0. Methods can differ by half an eV or more on such a carrier, even on one structure.", "HSE06 often makes so wide a gap too narrow, by a few tenths of an eV or, in the widest, by over 2 eV, so levels may lie further from one edge or both than is given, and one just inside the true gap may be missed.", "Another form of this crystal is 5 meV per atom lower, so this one may be unstable to a distortion that this supercell can't hold."], "on_the_method": {"known_error": "This sort of defect wasn't checked systematically, but donors' levels deeper than 0.1 eV were 0.3 eV from measured ones on average, and anion vacancies' 0.5 eV."}}, "run_times": {"this_property": ["Our DFT code, r²SCAN single point (60 atoms, 12 k-points): 10 s on 16 vCPUs (Intel Xeon).", "Our DFT code, HSE06 single point with band energies (60 atoms, 6 k-points, bands at 1 k-point): 5.4 min on 32 vCPUs (AMD EPYC).", "Our DFT code, r²SCAN single point with band energies (60 atoms, 24 k-points, bands at 4 k-points): 31 s on 16 vCPUs (Intel Xeon).", "Our DFT code, r²SCAN DFPT Γ-point phonons, permittivity and Born charges with their ground state (60 atoms, 12 k-points, further k-points of its own for the field's response): 4.8 min on 16 vCPUs (Intel Xeon).", "pydefect, finite-size charge corrections, 11 runs: 2 to 3 s each on 4 vCPUs (AMD EPYC), summing to 30 s.", "Its runs, timed or not, include those on the perfect crystal, and the semilocal search for the defect's structures."]}}